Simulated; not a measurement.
{"property": "the formation energy and dipole of a step, from a vicinal face", "crystal": "NiSi₂, in the fluorite structure", "terrace": "(111)", "step": "the B step (close-packed, with a triangular microfacet)", "vicinal_face": "(221)", "PBEsol_sizes_ang": {"terraces' width": 11.01, "step's period": 3.81, "step's height": 3.11}, "series": ["The B step (close-packed, with a triangular microfacet) on NiSi₂(111), by the terraces' width", "The B step (close-packed, with a triangular microfacet) between (111) terraces, on the (221) faces of fluorite crystals, by the crystal"], "method": "Plane-wave PAW DFT in VASP 6.6.1, in r²SCAN+rVV10, PBEsol, RPBE and LDA, with the datasets Si and Ni (made for PBE), a cutoff of 400 eV and 0.3 eV of first-order Methfessel–Paxton smearing, from which the energies are extrapolated to none. In rVV10, b is 11.95. PBEsol relaxed the atoms, keeping their symmetry, until no force passed 0.010 eV/Å, with rough real-space projectors and 20 k-points in the whole zone. Each method's energy is a single point on that structure, stretched to the method's own bulk lattice, on 90 k-points in PBEsol and as dense a mesh in the others. Each slab's energy includes a small correction for the truncation of its Ewald sum. The runs have no spin. There is no spin–orbit, zero-point or thermal term. No reconstruction was tried, though some real faces and edges have one.", "definitions": "A vicinal face is a regular staircase of terraces and steps, each one layer high. The step's energy is the face's energy less that of its terraces, for each period or length of step, so it includes the steps' interaction at this spacing. The terraces' part is read from a straight line through the energies of relaxed flat slabs of 3 to 8 layers, whose single points have 841 k-points, at as many Ni atoms for the area projected on the terrace. That fit, and the mean that gives the terrace's work function, weight the thicker slabs more. A layer is the three atomic planes Si–Ni–Si, and the terrace ends in a whole one. The edge can end at different rows of atoms, and 3 such endings are given, from the lowest in PBEsol up. Each is the one that lacks fewest neighbours for its composition, of those in which each of the layer's planes ends in a whole row. Compositions that are off by 1.5 atoms or more in each period weren't tried, nor edges with a singly bonded atom. No edge with partly filled rows or swapped atoms was tried. An edge with more or less Si has an energy that depends on the chemical potentials. It's given midway between the limits that the pure elements set at 0 K, and at each limit, though other compounds may narrow that range. The dipole is the fall in the work function from the flat terrace's, times the face's area for each period of step and the vacuum's permittivity, and is positive with its positive end outward. Each slab was cut from the bulk crystal with a centre of inversion, so that its two faces are alike, and no atom is held. Lengths are in Å, and atoms are listed from the outermost in. Neighbours are those within 2.80 Å as cut. An atom's move and the mean change in its distances to them are from the slab as cut. Its d centre is the mean energy of its filled d states, relative to the Fermi level.", "known_errors": "This method missed our check against 13 measured step energies, some of which are free energies at high temperature. r²SCAN+rVV10's median error was 17% (PBEsol 11%, LDA 14%, RPBE 41%), within our mark of 20%, but only 61% of clearly different pairs came in the right order, where we asked for 80%. Its eight values on Cu, Ag, Pt and Pb were all within 20%, and two on TiN(100) within 31%. On Nb(110) it was five times the measured value, whose surface probably held oxygen. Its dipoles were 28% under the measured one on Cu(111), and 76% under on Pt(111). In PBEsol tests, steps' energies on Cu(111), Cu(100), Ru(0001), Mo(110) and Ir(111) stayed within ±1.5% in slabs 16 to 24 Å thick. Al's were up to 17% higher at 18 Å than at 24 Å with a denser k-mesh and wider smearing, and their dipoles were up to 3.5 times as large, or of the other sign. From 24 to 36 Å, four of Al's then stayed within ±3%, though their dipoles still moved by 10 to 28%. One on Ir(110) varied by ±9% from 18 to 30 Å, one on Pb(100) by ±10% from 18 to 24 Å, and one on Pb(111) by ±13% from 18 to 36 Å. On wide terraces of Cu and Ag, a k-mesh 1.7 times as dense each way moved them by 1 to 3%. Relaxing in each method moved those on Cu, Ru, Mo and TiN(100) by at most 0.5%. None of 13 steps found a lower structure when shaken in a cell twice as long.", "endings": [{"ending": "the first, in which the atom with fewest neighbours is Ni, with 6, and each period has no excess of either element", "step_energy_meV_per_period": {"r²SCAN+rVV10": 356, "PBEsol": 371, "RPBE": 275, "LDA": 390}, "step_energy_meV_per_ang": {"r²SCAN+rVV10": 93.5, "PBEsol": 97.4, "RPBE": 71.0, "LDA": 102.8}, "agreement": "The methods agree on its sign, and their range is 33% of their mean.", "changes_in_PBEsol's_energy_per_period_in_numerical_checks": {"a slab about 13 Å thick in place of 18": "-21 meV (6%)", "a k-mesh about 1.25 times as coarse each way": "-2 meV (0%)", "the two flat slabs of the nearest thicknesses in place of the line through all": "-25 meV (7%)"}, "trial_with_spin": "In r²SCAN+rVV10, on the relaxation's k-mesh and begun with 1 μB on each transition-metal atom, the thinner slab kept no moment over 0.05 μB.", "vicinal_face's_surface_energy_J_per_m2": {"r²SCAN+rVV10": 1.436, "PBEsol": 1.316, "RPBE": 0.958, "LDA": 1.378}, "vicinal_face's_work_function_eV": {"r²SCAN+rVV10": 4.8, "PBEsol": 4.7, "RPBE": 4.58, "LDA": 4.84}, "step_dipole_debye_per_period": {"r²SCAN+rVV10": -0.139, "PBEsol": -0.152, "RPBE": -0.118, "LDA": -0.167}, "change_in_PBEsol's_dipole_on_the_thinner_slab": "-0.027 debye (18%)", "in_PBEsol": {"missing_neighbours_per_period_beyond_the_terraces'": 1.33, "fall_in_the_step's_energy_by_relaxation_meV_per_period": 158, "slab": {"face": "(221)", "atoms": {"Si": 38, "Ni": 19}, "thickness_in_the_terrace's_layers": 5.7, "cell_ang": [[3.813, 0.0, 0.0], [0.0, 11.438, 0.0], [0.0, 0.0, 29.1]], "upper_face's_atoms_that_lack_neighbours": ["Si at 0.00 4.60 22.90; 6 neighbours; moved by +0.00 +0.15 -0.19; bonds -1.8%", "Ni at 1.91 5.82 22.45; 6 neighbours; moved by +0.00 +0.10 -0.19; bonds -1.7%; d centre -2.94 eV", "Si at 0.00 7.10 22.12; 7 neighbours; moved by +0.00 +0.11 -0.07; bonds -1.2%", "Si at 1.91 1.31 22.08; 6 neighbours; moved by +0.00 +0.04 -0.11; bonds -1.8%", "Ni at 0.00 2.57 21.68; 7 neighbours; moved by +0.00 +0.03 -0.06; bonds -0.6%; d centre -3.27 eV", "Si at 0.00 9.43 21.33; 7 neighbours; moved by +0.00 -0.10 +0.04; bonds -0.4%", "Ni at 1.91 10.75 20.87; 7 neighbours; moved by +0.00 -0.05 +0.03; bonds +0.0%; d centre -3.25 eV"]}}}, {"ending": "the second, in which the atom with fewest neighbours is Ni, with 4, and each period has 1 fewer Si atom than the crystal and its terraces would have", "step_energy_meV_per_period": {"r²SCAN+rVV10": 781, "PBEsol": 885, "RPBE": 539, "LDA": 945}, "step_energy_meV_per_ang": {"r²SCAN+rVV10": 205.5, "PBEsol": 232.2, "RPBE": 139.3, "LDA": 249.2}, "agreement": "The methods agree on its sign, and their range is 52% of their mean.", "step_energy_at_the_Ni-rich_limit_meV_per_period": {"r²SCAN+rVV10": 510, "PBEsol": 547, "RPBE": 305, "LDA": 600}, "step_energy_at_the_Si-rich_limit_meV_per_period": {"r²SCAN+rVV10": 1053, "PBEsol": 1223, "RPBE": 773, "LDA": 1290}, "changes_in_PBEsol's_energy_per_period_in_numerical_checks": {"a slab about 13 Å thick in place of 18": "-22 meV (2%)", "a k-mesh about 1.25 times as coarse each way": "+1 meV (0%)", "the two flat slabs of the nearest thicknesses in place of the line through all": "-33 meV (4%)"}, "trial_with_spin": "In r²SCAN+rVV10, on the relaxation's k-mesh and begun with 1 μB on each transition-metal atom, the thinner slab kept no moment over 0.05 μB.", "vicinal_face's_surface_energy_J_per_m2": {"r²SCAN+rVV10": 1.593, "PBEsol": 1.505, "RPBE": 1.052, "LDA": 1.585}, "vicinal_face's_work_function_eV": {"r²SCAN+rVV10": 4.78, "PBEsol": 4.71, "RPBE": 4.53, "LDA": 4.89}, "step_dipole_debye_per_period": {"r²SCAN+rVV10": -0.12, "PBEsol": -0.159, "RPBE": -0.057, "LDA": -0.216}, "change_in_PBEsol's_dipole_on_the_thinner_slab": "-0.047 debye (29%)", "in_PBEsol": {"missing_neighbours_per_period_beyond_the_terraces'": 3.33, "fall_in_the_step's_energy_by_relaxation_meV_per_period": 306, "slab": {"face": "(221)", "atoms": {"Si": 38, "Ni": 20}, "thickness_in_the_terrace's_layers": 6.0, "cell_ang": [[3.813, 0.0, 0.0], [0.0, 11.438, 0.0], [0.0, 0.0, 29.1]], "upper_face's_atoms_that_lack_neighbours": ["Ni at 2.86 7.44 22.85; 4 neighbours; moved by +0.00 +0.13 -0.23; bonds -3.5%; d centre -2.13 eV", "Si at 0.95 8.68 22.63; 6 neighbours; moved by +0.00 +0.11 -0.01; bonds -0.6%", "Si at 2.86 2.88 22.50; 6 neighbours; moved by +0.00 +0.02 -0.14; bonds -2.4%", "Ni at 0.95 4.08 22.08; 6 neighbours; moved by +0.00 -0.05 -0.11; bonds -1.9%; d centre -2.88 eV", "Si at 2.86 5.41 21.80; 8 neighbours; moved by +0.00 +0.00 +0.06; bonds +0.4%", "Si at 0.95 10.99 21.80; 7 neighbours; moved by +0.00 -0.13 +0.06; bonds -0.3%", "Ni at 2.86 0.86 21.31; 7 neighbours; moved by +0.00 -0.09 +0.02; bonds -0.2%; d centre -3.15 eV"]}}}, {"ending": "the third, in which the atom with fewest neighbours is Si, with 4, and each period has 1 more Si atom than the crystal and its terraces would have", "step_energy_meV_per_period": {"r²SCAN+rVV10": 1009, "PBEsol": 988, "RPBE": 878, "LDA": 1019}, "step_energy_meV_per_ang": {"r²SCAN+rVV10": 265.5, "PBEsol": 259.2, "RPBE": 226.7, "LDA": 268.8}, "agreement": "The methods agree on its sign, and their range is 15% of their mean.", "step_energy_at_the_Ni-rich_limit_meV_per_period": {"r²SCAN+rVV10": 1281, "PBEsol": 1326, "RPBE": 1112, "LDA": 1364}, "step_energy_at_the_Si-rich_limit_meV_per_period": {"r²SCAN+rVV10": 738, "PBEsol": 650, "RPBE": 644, "LDA": 674}, "changes_in_PBEsol's_energy_per_period_in_numerical_checks": {"a slab about 13 Å thick in place of 18": "+25 meV (3%)", "a k-mesh about 1.25 times as coarse each way": "-1 meV (0%)", "the two flat slabs of the nearest thicknesses in place of the line through all": "-25 meV (3%)"}, "trial_with_spin": "In r²SCAN+rVV10, on the relaxation's k-mesh and begun with 1 μB on each transition-metal atom, the thinner slab kept no moment over 0.05 μB.", "vicinal_face's_surface_energy_J_per_m2": {"r²SCAN+rVV10": 1.678, "PBEsol": 1.543, "RPBE": 1.173, "LDA": 1.612}, "vicinal_face's_work_function_eV": {"r²SCAN+rVV10": 4.99, "PBEsol": 4.87, "RPBE": 4.74, "LDA": 5.01}, "step_dipole_debye_per_period": {"r²SCAN+rVV10": -0.364, "PBEsol": -0.343, "RPBE": -0.302, "LDA": -0.356}, "change_in_PBEsol's_dipole_on_the_thinner_slab": "-0.081 debye (24%)", "in_PBEsol": {"missing_neighbours_per_period_beyond_the_terraces'": 3.33, "fall_in_the_step's_energy_by_relaxation_meV_per_period": 310, "slab": {"face": "(221)", "atoms": {"Si": 40, "Ni": 19}, "thickness_in_the_terrace's_layers": 5.7, "cell_ang": [[3.813, 0.0, 0.0], [0.0, 11.438, 0.0], [0.0, 0.0, 29.1]], "upper_face's_atoms_that_lack_neighbours": ["Si at 1.91 10.28 23.05; 4 neighbours; moved by +0.00 +0.11 -0.04; bonds -4.9%", "Si at 0.00 4.47 22.92; 6 neighbours; moved by +0.00 +0.02 -0.17; bonds -2.2%", "Ni at 1.91 5.68 22.49; 6 neighbours; moved by +0.00 -0.03 -0.14; bonds -1.9%; d centre -2.88 eV", "Si at 1.91 1.15 22.21; 7 neighbours; moved by +0.00 -0.12 +0.02; bonds -0.5%", "Si at 0.00 6.98 22.19; 7 neighbours; moved by +0.00 -0.01 +0.00; bonds -1.1%", "Ni at 0.00 2.45 21.72; 7 neighbours; moved by +0.00 -0.09 -0.02; bonds -0.2%; d centre -3.13 eV", "Si at 0.00 9.44 21.62; 9 neighbours; moved by +0.00 -0.09 +0.33; bonds +2.7%"]}}}], "terrace's_surface_energy_J_per_m2": {"r²SCAN+rVV10": 1.356, "PBEsol": 1.226, "RPBE": 0.894, "LDA": 1.282}, "terrace's_work_function_eV": {"r²SCAN+rVV10": 4.68, "PBEsol": 4.57, "RPBE": 4.48, "LDA": 4.7}, "crystal's_formation_energy_eV_per_formula_unit": {"r²SCAN+rVV10": -1.09, "PBEsol": -1.35, "RPBE": -0.94, "LDA": -1.38}, "bulk_lattices_ang": {"r²SCAN+rVV10": {"a": 5.376}, "PBEsol": {"a": 5.392}, "RPBE": {"a": 5.476}, "LDA": {"a": 5.363}}, "doubts": ["Some of these results are doubtful; see the notes after them."], "notes_on_the_results": {"doubts": ["Of the second ending: The thinner slab moves PBEsol's dipole of -0.159 debye by 0.047, so the dipoles are only rough."]}, "run_times": ["r²SCAN+rVV10 fit of a bulk lattice, in VASP, 3 runs (1 to 3 atoms): 257 to 470 s each on 16 vCPUs (AMD EPYC).", "PBEsol fit of a bulk lattice, in VASP, 3 runs (1 to 3 atoms): 43 to 123 s each on 16 vCPUs (AMD EPYC).", "RPBE fit of a bulk lattice, in VASP, 3 runs (1 to 3 atoms): 58 to 82 s each on 16 vCPUs (AMD EPYC, Intel Xeon).", "LDA fit of a bulk lattice, in VASP, 3 runs (1 to 3 atoms): 60 to 122 s each on 16 vCPUs (AMD EPYC, Intel Xeon).", "PBEsol relaxation of a slab, in VASP, 6 runs (41 to 59 atoms): 568 to 2,112 s each on 32 vCPUs (AMD EPYC, Intel Xeon).", "r²SCAN+rVV10 single point of a slab, in VASP, 6 runs (41 to 59 atoms): 368 to 7,370 s each on 32 vCPUs (AMD EPYC, Intel Xeon).", "PBEsol relaxation of a slab, in VASP, 6 runs (9 to 24 atoms): 129 to 945 s each on 16 vCPUs (AMD EPYC).", "r²SCAN+rVV10 single point of a slab, in VASP, 7 runs (9 to 24 atoms): 321 to 1,868 s each on 16 vCPUs (AMD EPYC, Intel Xeon).", "PBEsol single point of a slab, in VASP, 9 runs (41 to 59 atoms): 572 to 1,365 s each on 32 vCPUs (AMD EPYC, Intel Xeon).", "PBEsol single point of a slab, in VASP, 6 runs (9 to 24 atoms): 83 to 506 s each on 16 vCPUs (AMD EPYC, Intel Xeon).", "RPBE single point of a slab, in VASP, 3 runs (57 to 59 atoms): 1,225 to 1,498 s each on 32 vCPUs (AMD EPYC).", "RPBE single point of a slab, in VASP, 6 runs (9 to 24 atoms): 113 to 579 s each on 16 vCPUs (AMD EPYC, Intel Xeon).", "LDA single point of a slab, in VASP, 3 runs (57 to 59 atoms): 1,140 to 1,551 s each on 32 vCPUs (AMD EPYC).", "LDA single point of a slab, in VASP, 6 runs (9 to 24 atoms): 104 to 566 s each on 16 vCPUs (AMD EPYC)."]}